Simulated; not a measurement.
{"formula": "RbTlCuBr4", "space_group": "P2_1", "property": "electric field gradients and quadrupole couplings", "method": {"name": "r²SCAN+U+rVV10 (U = 3 eV on Cu)", "program": "dft", "known_error": "In our tests on 74 crystals, none a known magnet or with a U, 83 quadrupole couplings lay typically 10% from the measured ones, but small ones can be far off, and in four salts with nearly degenerate d orbitals Fe's Mössbauer splittings were mostly 1.6 to 3 times too large."}, "notes": ["The gradients are for atoms at rest. Vzz is the tensor's principal value of largest size. A coupling is the size of eQVzz/h, for the isotope's tabulated quadrupole moment Q (Stone, IAEA, INDC(NDS)-0833, 2021). A site's number counts its element's sites in the structure's order.", "Spin–orbit coupling is left out, which can move the gradients at and beside Tl. In our tests it moved some heavy elements' by next to nothing, and Bi's in Bi₂Se₃ by over half.", "We haven't compared a gradient at Tl with measurement, so the known error doesn't cover it.", "The gradients are those of the magnetic state, whose order, uneven filling of the orbitals or slight distortion can give a site a gradient or an asymmetry that the structure's symmetry forbids. Where it makes a site's atoms differ, the largest is given. An NQR line leaves out the hyperfine field of that order, which would split it.", "The remaining notes are on the crystal's structure and ground state.", "In our tests on five chlorides and bromides, the gap in r²SCAN with a U was up to 1.5 eV too narrow.", "r²SCAN+U+rVV10 can choose the wrong magnetic order, or give one to a crystal that really has none.", "Where Cu is beyond divalent, the gap and the moments can be false: r²SCAN with a U gave both to LaCuO₃, whose films are paramagnetic metals (Wang et al., arXiv:2504.07369, 2025).", "With a U, an order of the d orbitals can distort a crystal far more than it really does."], "caution": "Some of these results are doubtful; see the notes after them.", "structure": {"cell": {"a": 7.009, "b": 6.948, "c": 9.533, "beta": 109.11}, "sites": [["Rb", "2a", 0.1964, 0, 0.0162], ["Tl", "2a", 0.3376, 0.9769, 0.5999], ["Cu", "2a", 0.1795, 0.4867, 0.7615], ["Br", "2a", 0.0328, 0.7176, 0.3285], ["Br", "2a", 0.0674, 0.2287, 0.2908], ["Br", "2a", 0.3383, 0.5123, 0.0308], ["Br", "2a", 0.4401, 0.4446, 0.6559]], "relaxed_in": "r²SCAN+U+rVV10 (U = 3 eV on Cu)", "starting_structure": "a calculated one from the Alexandria database"}, "values": {"sites": {"Rb": {"Vzz_1e21_V_per_m2": -2.44, "asymmetry": 0.88, "isotope": "87Rb", "quadrupole_coupling_size_MHz": 7.87, "highest_NQR_line_MHz": 4.41}, "Tl": {"Vzz_1e21_V_per_m2": -4.33, "asymmetry": 0.44}, "Cu": {"Vzz_1e21_V_per_m2": -14.2, "asymmetry": 0.15, "isotope": "63Cu", "quadrupole_coupling_size_MHz": 75.6, "highest_NQR_line_MHz": 38.0}, "Br1": {"Vzz_1e21_V_per_m2": 27.2, "asymmetry": 0.29, "isotope": "79Br", "quadrupole_coupling_size_MHz": 203, "highest_NQR_line_MHz": 103}, "Br2": {"Vzz_1e21_V_per_m2": 27.2, "asymmetry": 0.19, "isotope": "79Br", "quadrupole_coupling_size_MHz": 203, "highest_NQR_line_MHz": 102}, "Br3": {"Vzz_1e21_V_per_m2": 19.4, "asymmetry": 0.2, "isotope": "79Br", "quadrupole_coupling_size_MHz": 145, "highest_NQR_line_MHz": 72.8}, "Br4": {"Vzz_1e21_V_per_m2": 22.7, "asymmetry": 0.62, "isotope": "79Br", "quadrupole_coupling_size_MHz": 170, "highest_NQR_line_MHz": 90.1}}}, "ground_state": {"method": "r²SCAN+U+rVV10", "program": "dft", "energy_above_hull_meV_per_atom": 37, "magnetic_order": "antiferromagnetic"}, "notes_on_the_results": {"notes": ["By Löwdin's projections, Cu's d orbitals hold 9.55 electrons, and dxy + dx²−y² − (dxz + dyz)/2 − dz² is −0.41, with z along the axis of Vzz. These counts move charge from anions to cations, so they compare only between sites with like neighbours, and to about 0.03 electron. A positive imbalance makes Vzz more positive, but uneven p orbitals, which aren't counted, often outweigh it.", "Where the asymmetry is near 1, Vzz's sign and axis say little.", "The remaining notes are on the crystal's structure and ground state.", "The crystal's relaxation began in space group P2_1/m with 14 atoms in the primitive cell, and didn't keep that symmetry.", "The electrons with a U may settle in several states, and this is the lowest that a search found in this cell."]}, "run_times": {"this_property": ["r²SCAN+U+rVV10 single point with electric field gradients (28 atoms, 48 k-points, spin-polarised): 2.4 min on 16 vCPUs (Intel Xeon).", "r²SCAN+U+rVV10 single point (28 atoms, 48 k-points, spin-polarised): 3.2 min on 16 vCPUs (Intel Xeon).", "Together these used 89 vCPU-minutes."]}}